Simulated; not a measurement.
{"formula": "Sc3Ru2Sn", "space_group": "P4/mmm", "property": "orbital make-up of the electronic states", "method": {"name": "r²SCAN, with Löwdin's projections of the states", "program": "our DFT code", "known_error": "In our tests on 61 crystals, our DFT code and VASP agreed within 0.05 eV on a centre and 1 point on a share nine times in ten, but another choice of orbitals often changes a share by 10 to 60% of itself, and typically moves a centre by 0.1 eV, or by 0.3 for an early metal's d and 0.7 for a metal's p."}, "notes": ["Our DFT code projects the states on free atoms' orbitals, made orthogonal by Löwdin's method, and our own script averages over energy, so counts and shares are approximate.", "A shell's centre is the mean energy of the middle 80% of its filled states, over all its element's atoms, and its marks are the means around their 10% and 90% points. Its count includes its share of the bonds, so a formally empty shell has one too.", "Energies are from the Fermi level, and states are counted down to −12 eV, or −17 for Sc 3d, Sn 5s and Sn 5p. A shell may have gaps between its marks, so its centre is a mean and needn't be a level. Weight in a distant band can pull a mark far out, and the centre too.", "Densities of states are of both spins, and are converged to about 5%, except beside narrow peaks and in dips. Those at the Fermi level are averaged over about 0.1 eV, so beside a steep edge they take in its tail.", "The rest of the states lies in shells that aren't named, such as most elements' outer s, or in no orbital, as between the atoms. Most metals' empty p shells aren't projected on, so their neighbours' counts and shares take in part of that weight.", "The d shell of Sc is wide enough to take in part of the neighbours' states, so its weight in the filled states and at the Fermi level can be too high.", "These states are calculated without spin–orbit coupling, which would split Sn 5p."], "values": {"filled_shells": {"Sc 3d": {"electrons_per_atom": 1.8, "centre_eV": -2.07, "lower_mark_eV": -3.9, "upper_mark_eV": -0.5}, "Ru 4d": {"electrons_per_atom": 7.5, "centre_eV": -2.04, "lower_mark_eV": -3.2, "upper_mark_eV": -1.0}, "Sn 5s": {"electrons_per_atom": 1.4, "centre_eV": -8.03, "lower_mark_eV": -9.9, "upper_mark_eV": -3.9}, "Sn 5p": {"electrons_per_atom": 3.0, "centre_eV": -3.11, "lower_mark_eV": -6.2, "upper_mark_eV": -1.0}}, "states_at_the_fermi_level_per_eV_per_atom": 0.35, "mean_states_per_eV_per_atom_in_ranges_from_the_fermi_level": {"−1.5 to 0 eV": 0.81, "−0.3 to 0 eV": 0.41, "0 to 0.3 eV": 0.29, "0 to 1.5 eV": 0.56}, "shares_at_the_fermi_level_percent": {"Sc 3d": 39, "Ru 4d": 28, "Sn 5p": 10, "Sn 5s": 1, "the rest": 22}, "states_at_the_fermi_level_per_eV_per_atom_of_its_element": {"Sc 3d": 0.27, "Ru 4d": 0.3, "Sn 5s": 0.02, "Sn 5p": 0.21}}, "structure": {"cell": {"a": 3.325, "c": 9.876}, "sites": [["Sc", "1a", 0, 0, 0], ["Sc", "2g", 0, 0, 0.304], ["Ru", "2h", 0.5, 0.5, 0.1624], ["Sn", "1d", 0.5, 0.5, 0.5]], "relaxed_in": "r²SCAN", "starting_structure": "a calculated one from the Open Quantum Materials Database"}, "ground_state": {"method": "r²SCAN", "program": "our DFT code", "energy_above_hull_meV_per_atom": 2, "magnetic_order": "none"}, "notes_on_the_results": {"notes": ["Within 1.5 eV of the Fermi level the density of states, per eV and atom and averaged over about 0.1 eV, is highest (1.59) at −1.30 eV. Within 1.5 eV of the Fermi level it is lowest (0.24) at +0.30 eV."]}, "run_times": {"this_property": ["Our DFT code, r²SCAN single point with density of states (6 atoms, 484 k-points, 2,800-point k-mesh for the density of states): 35 s on 4 vCPUs (AMD EPYC)."]}}